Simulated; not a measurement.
{"formula": "SrSc2Te4", "space_group": "Pnma", "property": "band gap", "method": {"name": "HSE06, without phonons or spin–orbit coupling, but for the values that name the coupling", "program": "dft", "known_error": "In our tests on 150 semiconductors to which it gave 1 to 4 eV, HSE06 missed the measured gap by 0.3 eV on average, and was up to about 1 eV too narrow in ionic ones."}, "notes": ["The change that spin–orbit coupling makes to the gap is from HSE06 made self-consistent with it.", "HSE06's band edges weren't searched for again with the coupling, so its gap with that may really be narrower.", "In our tests on 16 gaps under 4 eV, HSE06 with the coupling was 0.2 eV narrower than measured on average, and it can be 1 eV narrower in an ionic crystal."], "caution": "The crystal's structure or ground state is in some doubt; see the notes after the results.", "structure": {"cell": {"a": 13.203, "b": 4.229, "c": 15.368}, "sites": [["Sr", "4c", 0.238, 0.25, 0.1729], ["Sc", "4c", 0.0536, 0.25, 0.3883], ["Sc", "4c", 0.0845, 0.25, 0.9059], ["Te", "4c", 0.0933, 0.25, 0.5735], ["Te", "4c", 0.2981, 0.25, 0.8424], ["Te", "4c", 0.3757, 0.25, 0.5324], ["Te", "4c", 0.4682, 0.25, 0.2857]], "relaxed_in": "r²SCAN+rVV10", "starting_structure": "a calculated one from the Materials Project"}, "values": {"band_gap_eV": 1.08, "gap_type": "direct", "valence_top_at": "Γ", "conduction_bottom_at": "Γ", "least_direct_gap_eV": 1.08, "band_gap_with_spin_orbit_eV": 0.84, "least_direct_gap_with_spin_orbit_eV": 0.84}, "ground_state": {"method": "r²SCAN+rVV10", "program": "dft", "energy_above_hull_meV_per_atom": 0, "band_gap_eV": 0.69, "band_gap_with_spin_orbit_eV": 0.49, "magnetic_order": "none"}, "notes_on_the_results": {"notes": ["The remaining notes are on the crystal's structure and ground state.", "The ground state's band edges weren't searched for again with spin–orbit coupling, so its gap with that may be too wide."]}, "run_times": {"this_property": ["HSE06 single point with band energies (28 atoms, 10 k-points, bands at 7 k-points): 54 s on 32 vCPUs (AMD EPYC).", "HSE06 single point (28 atoms, 6 k-points): 17 s on 32 vCPUs (AMD EPYC).", "HSE06+SOC single point (28 atoms, 6 k-points): 2.4 min on 32 vCPUs (AMD EPYC).", "Together these used 1.9 vCPU-hours."]}}